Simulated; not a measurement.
{"conductor": "Ru (hcp)", "grain_boundary": "asymmetric 77° boundary (9 -5 -4 -3)/(-3 8 -5 -7)", "guest": "O", "series": ["O at the asymmetric 77° boundary (9 -5 -4 -3)/(-3 8 -5 -7) of Ru (hcp)", "4.35 guests per nm² at the asymmetric 77° boundary (9 -5 -4 -3)/(-3 8 -5 -7) of Ru (hcp)"], "method_of_the_energies": "Plane-wave PAW DFT in our DFT code, at 0 K, without vibrations or spin–orbit coupling. The periodic cell has 210 atoms, and two boundaries about 15 Å apart, which an inversion makes alike. r²SCAN relaxed its atoms (to 0.015 eV/Å, on a coarser mesh, and without the program's test for saddles) and its third vector. The energies are single points on a mesh of 24 k-points in the whole zone, in a single layer along the normal, with a Gaussian smearing of 0.15 eV extrapolated to none, and with the search for lower electronic states on. Those in PBEsol and RPBE are on r²SCAN's structures, scaled evenly to each method's own bulk volume. The plane waves fade out smoothly around 540 eV in r²SCAN, 510 eV in PBEsol and 510 eV in RPBE. The segregation energy is the mean cost of moving a guest to the boundary from the perfect crystal, so a negative one favours the boundary. In the perfect crystal the guest has the lowest of 3 forms that r²SCAN relaxed, in holes that a learned potential proposed or in an atom's place. That cell is fixed, and has 144 sites and 66 k-points. Any of the host's atoms that are gained or lost count at the bulk's energy. The clean boundary has the same cutoffs and k-points.", "method_of_the_resistance": "Landauer transmission at zero bias between two semi-infinite perfect crystals, from plane-wave PAW DFT in our DFT code, in r²SCAN, PBEsol and LAK (the meta-GGA of Lebeda, Aschebrock and Kümmel), all on one structure. The junction's potential comes from a slab of 309 atoms, with about 15 Å or more of each crystal, k-points that span 38 Å or more, a Gaussian smearing of 0.1 eV and no search for lower electronic states. Each crystal's potential comes from a bulk run of its own. The plane waves fade out smoothly around 540 eV in r²SCAN, 510 eV in PBEsol and 570 eV in LAK. The conductance per area, G, is averaged over the electrons' energies at 300 K, with the atoms at rest, and is summed over 62 inequivalent k-points in r²SCAN, on a fixed mesh of 12×10. With G₁ and G₂ the perfect crystals' ballistic conductances, the specific resistance is 1/G − (1/G₁ + 1/G₂)/2, a formula that takes the arriving electrons' directions to be randomised. 1 fΩ m² is 10⁻¹⁵ Ω m². The junction is one boundary of the periodic cell, cut midway to the next on each side, and not relaxed again. The program's second, refined self-consistent run was left out.", "structure_found_by": "The clean boundary is the lowest that r²SCAN relaxed after a search on learned potentials. Each of its repeats was given 4 guests. 2 independent searches, and one more from their best, made 6,307 trials on the learned NEP89 and PET-MAD-XS, many with annealing, that varied the guests' places and the host's atoms. The learned PET-MAD ranked the best, and another learned potential annealed the lowest again. r²SCAN relaxed 8 candidates, and this is the lowest that ended soundly, as the relaxation's mesh ranked them. No larger repeat was tried, and the search kept the boundary to a layer about 10 Å thick. The host could rebuild, so the added resistance includes any change of the host's own form, and the segregation energy any gain that the clean boundary's search had missed.", "tests": "For three lone O and C atoms at such boundaries in Ru and Cu, finer meshes at the boundary changed the segregation energy by at most 0.025 eV (2.5%). A finer sum over k-points, with 15 Å of each crystal in place of 11, changed the added resistance by at most 3% of itself. Thicker grains weren't tested with a guest. Without one, grains about 1.7 times as thick changed the resistance by 7% in MoSi2, by 4% in Cu and by under 2% in seven other conductors. On 15 ordered grain boundaries in 11 conductors, 25 Å of each crystal in the slab changed the resistance by at most 0.5%. As a second code, SIESTA with TBtrans repeated 21 of our smaller general boundaries and faults in PBEsol, on the same structures and by the same formula. Of those, 9 had guests, and all were drawn at random. Our DFT code's whole resistance differed from SIESTA's by a median 0.9%, and by at most 19%.", "lab_check": "We found no usable measurement of what a known amount of an impurity adds to a boundary's resistance. On elemental metals' clean boundaries this method missed its lab check, as in earlier studies, since real polycrystals resisted up to several times as much. These energies haven't been compared with measurements.", "geometry": {"chosen": "At random, from the boundaries with unlike planes on the two sides that fit a small periodic cell, are turned by over 15° and lie over 10° from a symmetric one. It stands for a general boundary, but isn't a draw from a real film's.", "lower grain": {"plane": "(9 -5 -4 -3)", "along_x": "[-1 -4 5 -3]"}, "upper grain": {"plane": "(-3 8 -5 -7)", "along_x": "[-4 -1 5 -3]"}, "disorientation_deg": 77, "that_smallest_equivalent_rotation's_axis_from_the_boundary's_normal_deg": 36, "largest_strain_of_either_grain_in_the_plane_percent": 0.14, "r²SCAN_lattice_constants_A": [2.704, 2.704, 4.262]}, "guests_per_nm2": 4.35, "segregation_energy_eV": {"r²SCAN": -2.42, "PBEsol": -2.52, "RPBE": -2.29}, "resistance": {"r²SCAN": {"specific_resistance_fOhm_m2": 0.829, "conductance_per_fOhm_m2": 0.6862, "perfect_crystal's_ballistic_conductance_per_fOhm_m2": {"lower grain": 1.53, "upper grain": 1.66}, "percent_of_channels_reflected": {"lower grain": 55.2, "upper grain": 58.6}, "percent_that_must_reflect_for_want_of_a_channel_at_the_same_wavevector_of_this_cell": {"lower grain": 1.0, "upper grain": 8.0}, "change_in_the_resistance_on_every_other_k_point_percent": -1.1}, "PBEsol": {"specific_resistance_fOhm_m2": 0.83, "conductance_per_fOhm_m2": 0.6844, "perfect_crystal's_ballistic_conductance_per_fOhm_m2": {"lower grain": 1.53, "upper grain": 1.65}, "percent_of_channels_reflected": {"lower grain": 55.1, "upper grain": 58.5}, "percent_that_must_reflect_for_want_of_a_channel_at_the_same_wavevector_of_this_cell": {"lower grain": 1.0, "upper grain": 8.0}, "change_in_the_resistance_on_every_other_k_point_percent": -1.1}, "LAK": {"specific_resistance_fOhm_m2": 0.836, "conductance_per_fOhm_m2": 0.6833, "perfect_crystal's_ballistic_conductance_per_fOhm_m2": {"lower grain": 1.53, "upper grain": 1.66}, "percent_of_channels_reflected": {"lower grain": 55.4, "upper grain": 58.8}, "percent_that_must_reflect_for_want_of_a_channel_at_the_same_wavevector_of_this_cell": {"lower grain": 1.0, "upper grain": 9.0}, "change_in_the_resistance_on_every_other_k_point_percent": -1.0}}, "its_range_across_methods_as_percent_of_their_mean": 0.9, "resistivity_that_one_such_boundary_across_a_line_every_10_nm_would_add_uOhm_cm": {"r²SCAN": 8.29, "PBEsol": 8.3, "LAK": 8.36}, "the_clean_boundary": {"r²SCAN_energy_J_m2": 1.85, "specific_resistance_fOhm_m2": {"r²SCAN": 0.704, "PBEsol": 0.706, "LAK": 0.713}}, "added_resistance": {"fOhm_m2": {"r²SCAN": 0.125, "PBEsol": 0.124, "LAK": 0.124}, "as_percent_of_the_clean": {"r²SCAN": 17.8, "PBEsol": 17.5, "LAK": 17.4}, "agreement": "Every method has the resistance rise.", "fOhm_m2_on_every_other_k_point": {"r²SCAN": 0.124, "PBEsol": 0.122, "LAK": 0.122}}, "the_boundary": {"about": "In r²SCAN, against the perfect crystal with as many atoms. An atom is disturbed if its dozen or so nearest neighbours lie, as a root mean square, over 0.26 Å from their places on either side. Those counts, the distances and the holes are of the host's atoms alone. A guest's neighbours reach to 1.25 times its shortest bond to another element, allowing for the atoms' sizes.", "guests": [{"height_over_the_boundary's_plane_A": -0.6, "neighbours_A": [["Ru", 1.98], ["Ru", 1.98], ["Ru", 2.0], ["Ru", 2.07]], "Voronoi_volume_A3": 10.2, "Bader_charge_e": -0.97}, {"height_over_the_boundary's_plane_A": 0.5, "neighbours_A": [["Ru", 1.97], ["Ru", 1.99], ["Ru", 2.24]], "Voronoi_volume_A3": 11.7, "Bader_charge_e": -0.92}, {"height_over_the_boundary's_plane_A": 0.4, "neighbours_A": [["Ru", 1.95], ["Ru", 1.96], ["Ru", 2.01], ["Ru", 2.18]], "Voronoi_volume_A3": 10.5, "Bader_charge_e": -0.93}, {"height_over_the_boundary's_plane_A": 0.7, "neighbours_A": [["Ru", 1.97], ["Ru", 1.98], ["Ru", 2.03], ["Ru", 2.2]], "Voronoi_volume_A3": 10.4, "Bader_charge_e": -0.95}], "the_guest_in_the_bulk": {"sort": "an added atom", "neighbours_A": [["Ru", 1.88], ["Ru", 1.91], ["Ru", 1.91], ["Ru", 1.91]], "Voronoi_volume_A3": 9.9, "Bader_charge_e": -0.98}, "with_the_guests": {"repeat's_area_A2": 92.0, "excess_volume_A3_per_A2": 0.47, "disturbed_atoms_per_nm2": 33.7, "thickness_of_their_layer_A": 5.1, "change_in_pairs_within_3.24_A_per_nm2": {"Ru–Ru": -26.1}, "shortest_distances_A": {"Ru–Ru": {"here": 2.39, "in_the_bulk": 2.64}}, "roomiest_hole's_distance_to_its_atoms_A": {"here": 2.31, "in_the_bulk": 1.89}}, "clean": {"repeat's_area_A2": 92.0, "excess_volume_A3_per_A2": 0.25, "disturbed_atoms_per_nm2": 32.6, "thickness_of_their_layer_A": 5.1, "change_in_pairs_within_3.24_A_per_nm2": {"Ru–Ru": -18.5}, "shortest_distances_A": {"Ru–Ru": {"here": 2.28, "in_the_bulk": 2.64}}, "roomiest_hole's_distance_to_its_atoms_A": {"here": 2.13, "in_the_bulk": 1.89}}}, "structure": {"repeat_in_the_plane_A": [[8.3278, 0.0, 0.0], [-1.3171, 11.0508, 0.0]], "lower_crystal": {"fills_the_heights_below_A": 0.0, "vectors_A": [[8.3278, 0.0, 0.0], [-1.3171, 11.0508, 0.0], [3.945, -2.4985, 0.2934]], "atoms_A": [["Ru", 4.272, 11.716, -1.051], ["Ru", 3.614, 9.329, -0.122]]}, "atoms_between_A": [["Ru", 3.395, 1.726, 0.117], ["Ru", -0.764, 6.827, 0.166], ["Ru", 6.023, 10.272, 0.421], ["Ru", 3.178, 4.335, 0.458], ["Ru", 1.643, 7.773, 0.714], ["Ru", 7.122, 1.838, 0.757], ["Ru", 5.589, 5.277, 0.994], ["Ru", 1.422, 10.387, 1.034], ["Ru", 1.208, 2.777, 1.287], ["Ru", 5.366, 7.878, 1.344], ["Ru", 5.149, 0.28, 1.587], ["Ru", 0.987, 5.391, 1.637], ["Ru", -0.552, 8.823, 1.868], ["Ru", 4.927, 2.893, 1.931], ["Ru", 3.397, 6.323, 2.187], ["Ru", 0.54, 0.383, 2.215], ["Ru", 7.333, 3.837, 2.49], ["Ru", 3.177, 8.93, 2.524], ["Ru", 2.959, 1.342, 2.763], ["Ru", 7.123, 6.447, 2.813], ["Ru", 5.583, 9.884, 3.078], ["Ru", 2.741, 3.95, 3.118], ["Ru", 1.213, 7.378, 3.378], ["Ru", 6.667, 1.437, 3.415], ["Ru", 0.98, 10.008, 3.64], ["Ru", 5.148, 4.884, 3.672], ["Ru", 0.752, 2.409, 3.908], ["Ru", 4.932, 7.505, 3.971], ["Ru", 3.388, 10.933, 4.254], ["Ru", 0.563, 5.026, 4.296], ["Ru", -1.003, 8.429, 4.507], ["Ru", 4.504, 2.481, 4.546], ["Ru", 0.123, -0.013, 4.834], ["Ru", 2.993, 5.927, 4.858], ["Ru", 6.885, 3.456, 5.079], ["Ru", 2.787, 8.519, 5.153], ["Ru", 2.483, 0.981, 5.366], ["Ru", 6.831, 6.1, 5.485], ["Ru", 5.108, 9.533, 5.7], ["Ru", 2.268, 3.549, 5.726], ["Ru", 0.842, 7.053, 6.044], ["Ru", 6.189, 1.073, 6.062], ["Ru", 0.556, 9.59, 6.157], ["Ru", 4.628, 4.352, 6.293], ["Ru", 0.269, 2.02, 6.437], ["Ru", 4.574, 7.214, 6.597], ["Ru", 2.876, 10.546, 6.849], ["Ru", 0.229, 4.667, 6.893], ["O", 5.837, 5.667, 7.14], ["Ru", 3.898, 2.068, 7.173], ["Ru", 7.083, 8.123, 7.289], ["Ru", 6.67, 10.623, 7.481], ["Ru", 2.519, 5.705, 7.63], ["Ru", 2.49, 8.223, 8.011], ["O", 6.455, 0.566, 8.165], ["O", 5.721, 2.893, 8.187], ["O", 4.021, 4.657, 8.385], ["Ru", 1.405, 1.507, 8.49], ["Ru", 0.629, 9.955, 8.515], ["Ru", 7.611, 3.201, 8.655], ["Ru", 7.003, 5.803, 8.765], ["Ru", 4.319, 10.021, 8.96], ["Ru", 5.002, 7.542, 9.029], ["Ru", 3.664, 0.706, 9.318], ["Ru", 2.996, 3.254, 9.319], ["Ru", 0.999, 5.048, 9.539], ["Ru", 0.401, 7.589, 9.546], ["Ru", 6.738, 9.293, 9.833], ["Ru", 7.459, 0.848, 9.882], ["Ru", 5.434, 2.59, 10.129], ["Ru", 4.818, 5.187, 10.178], ["Ru", 2.783, 6.884, 10.352], ["Ru", 2.196, 9.424, 10.472], ["Ru", 0.823, 2.729, 10.734], ["Ru", 1.514, 0.158, 10.76], ["Ru", 7.179, 4.458, 11.038], ["Ru", 6.537, 6.996, 11.078], ["Ru", 4.568, 8.75, 11.294], ["Ru", 5.234, 0.261, 11.347], ["Ru", 3.243, 2.015, 11.606], ["Ru", 2.577, 4.58, 11.645], ["Ru", 0.617, 6.288, 11.879], ["Ru", -0.028, 8.836, 11.908], ["Ru", 6.333, 10.599, 12.173], ["Ru", 6.962, 2.109, 12.224], ["Ru", 4.994, 3.859, 12.451], ["Ru", 4.337, 6.407, 12.499], ["Ru", 2.373, 8.153, 12.748], ["Ru", 1.724, 10.72, 12.821], ["Ru", 1.062, 1.405, 13.075], ["Ru", 0.402, 3.974, 13.119], ["Ru", 6.748, 5.724, 13.359], ["Ru", 6.102, 8.274, 13.413], ["Ru", 4.132, 10.014, 13.655], ["Ru", 4.796, 1.517, 13.701], ["Ru", 2.815, 3.272, 13.945], ["Ru", 2.148, 5.831, 13.984], ["Ru", 0.179, 7.582, 14.23], ["Ru", -0.477, 10.133, 14.272], ["Ru", 7.196, 0.82, 14.523], ["Ru", 6.533, 3.383, 14.569], ["Ru", 4.555, 5.138, 14.817], ["Ru", 3.903, 7.692, 14.862], ["Ru", 1.934, 9.431, 15.103], ["Ru", 2.591, 0.94, 15.159]], "upper_crystal": {"fills_the_heights_above_A": 15.282, "vectors_A": [[-8.3278, 0.0, 0.0], [1.3171, -11.0508, 0.0], [-2.6312, 4.303, 0.2932]], "atoms_A": [["Ru", 1.272, 11.994, 15.16], ["Ru", -0.258, 12.466, 13.058]]}}, "run_times": ["search for the boundary's low forms, on the learned potentials NEP89, PET-MAD-XS and PET-MAD, 3 runs: 3,667 to 3,718 s each on 32 vCPUs (AMD EPYC).", "anneals by molecular dynamics, and relaxations with a learned potential, and not DFT (208 atoms): 815 s on one shared H100.", "r²SCAN relaxation of a form of the boundary, in our DFT code, 3 runs (208 to 210 atoms): 330 to 976 s each on 16 vCPUs (AMD EPYC, Intel Xeon, Intel Xeon Platinum 8488C).", "r²SCAN single points of the grains' perfect crystals, in our DFT code, 2 runs (2 atoms): 6 to 12 s each on one H200.", "r²SCAN relaxation of a form of the boundary, in our DFT code, 5 runs (208 to 210 atoms): 18 to 26 s each on one H100.", "r²SCAN relaxation of the clean boundary, in our DFT code (202 atoms): 14 s on one H200.", "relaxations of the guest in the perfect crystal's holes, on the learned potential PET-MAD (145 atoms): 95 s on 16 vCPUs (Intel Xeon).", "r²SCAN relaxation of the guest in the perfect crystal, in our DFT code, 3 runs (144 to 145 atoms): 184 to 344 s each on 16 vCPUs (AMD EPYC).", "r²SCAN single point of the perfect supercell, in our DFT code (144 atoms): 56 s on 16 vCPUs (AMD EPYC).", "r²SCAN single point of the guest in the perfect crystal, in our DFT code (145 atoms): 90 s on one H200.", "r²SCAN single point of the perfect supercell, in our DFT code (144 atoms): 72 s on one H200.", "PBEsol relaxation of the bulk, in our DFT code (2 atoms): 8 s on 16 vCPUs (AMD EPYC).", "PBEsol single point of the guest in the perfect crystal, in our DFT code (145 atoms): 56 s on one H200.", "PBEsol single point of the perfect supercell, in our DFT code (144 atoms): 40 s on one H200.", "RPBE relaxation of the bulk, in our DFT code (2 atoms): 9 s on 16 vCPUs (AMD EPYC).", "RPBE single point of the guest in the perfect crystal, in our DFT code (145 atoms): 57 s on one H200.", "RPBE single point of the perfect supercell, in our DFT code (144 atoms): 44 s on one H200.", "r²SCAN single point of the bicrystal with its guests, in our DFT code (210 atoms): 99 s on one H100.", "PBEsol single point of the bicrystal with its guests, in our DFT code (210 atoms): 45 s on one H100.", "PBEsol single points of the grains' perfect crystals, in our DFT code (2 atoms): 9 s on one H200.", "RPBE single point of the bicrystal with its guests, in our DFT code (210 atoms): 50 s on one H100.", "RPBE single points of the grains' perfect crystals, in our DFT code (2 atoms): 10 s on one H200.", "r²SCAN single point of the bicrystal, in our DFT code (202 atoms): 90 s on one H100.", "PBEsol single point of the bicrystal, in our DFT code (202 atoms): 56 s on one H200.", "RPBE single point of the bicrystal, in our DFT code (202 atoms): 45 s on one H200.", "r²SCAN transmission in our DFT code (309 atoms): 293 s on one H100.", "PBEsol transmission in our DFT code (309 atoms): 275 s on one H100.", "LAK transmission in our DFT code (309 atoms): 340 s on one H100.", "r²SCAN transmission in our DFT code (305 atoms): 259 s on one H200.", "PBEsol transmission in our DFT code (305 atoms): 231 s on one H200.", "LAK transmission in our DFT code (305 atoms): 287 s on one H200.", "r²SCAN relaxation of the boundary with its guests taken out again, in our DFT code (202 atoms): 27 s on one H100."]}